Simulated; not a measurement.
{"material": "A free film of polar orthorhombic (Pca2₁) Hf0.5Zr0.5O2 with (010) faces, 6 layers of cations thick, at its crystal's own lattice, bare", "series": ["A free film of a compound in the phase polar orthorhombic (Pca2₁) with (010) faces, 6 layers of cations thick, at its crystal's own lattice, bare. What changes is the compound.", "A free film of Hf0.5Zr0.5O2, about 1.5 nm thick, at its crystal's own lattice, bare. What changes is the phase and its face.", "A free film of Hf0.5Zr0.5O2 with faces that come from the fluorite cube's {100}, 6 layers of cations thick, at its crystal's own lattice, bare. What changes is the phase and its face.", "A free film of polar orthorhombic (Pca2₁) Hf0.5Zr0.5O2 with (010) faces, at its crystal's own lattice, bare. What changes is the thickness.", "A free film of polar orthorhombic (Pca2₁) Hf0.5Zr0.5O2 with (010) faces, 6 layers of cations thick, bare. What changes is the strain.", "A free film of polar orthorhombic (Pca2₁) Hf0.5Zr0.5O2 with (010) faces, 6 layers of cations thick, at its crystal's own lattice, with both faces ended alike. What changes is the ending.", "A free film of polar orthorhombic (Pca2₁) Hf0.5Zr0.5O2 with (010) faces, 6 layers of cations thick, at its crystal's own lattice, bare. What changes is the cell, in which a larger one allows more reconstructions."], "method": "Plane-wave PAW DFT in VASP 6.6.1, with static nuclei and a 600 eV cutoff, on a neutral periodic film of Zr6Hf6O24 with 14 Å of vacuum and a dipole correction. It was cut from the crystal's r²SCAN+rVV10 structure (indexed on a cell of 5.248, 5.039 and 5.061 Å at 90.0°, 90.2° and 90.0°), with a face of 5.061 × 5.248 Å at 90.2°. Hf and Zr fill alternate planes, which cross the film. Energies are on a 2×2 k-mesh that is shifted off Γ. Levels are on a 2×2 one with Γ, which can miss a band's edge, and so are HSE06's energies, as differences from r²SCAN+rVV10's. One-shot HSE06 is HSE06's energy and levels on r²SCAN+rVV10's orbitals, without self-consistency. There is no vibrational energy, substrate or electrode. The learned potential PET-MAD, with an electrostatic term of ours, relaxed 164 arrangements of a face on 1 cut between the layers of cations, with the inside held, and then 31 whole films. It also relaxed 51 starts made from the forms that like films take at another thickness or strain, in a smaller cell or in a like compound, or from its own with Hf and Zr exchanged. With steps from PET-MAD, r²SCAN+rVV10 relaxed 5 structures, and this is the lowest that keeps the phase. The others ended +0.13, -0.76, -0.89 and -1.31 eV from it. No larger cell was searched, and no other phase unless this film or a like one fell into it. Every atom was free, with no symmetry. The other functionals' values are single points on that structure and on its crystal's. By our own marks, a film keeps its phase if at most a twentieth of its middle layers' bonds break, as few are new, and as vectors they lie within 0.35 Å of the crystal's on average. A bond that moves by over 1.2 Å counts as broken.", "known_errors": ["r²SCAN+rVV10's bare surface energies, as means over Wulff shapes, against 17 measured on oxides, nearly all by calorimetry on powders: 28% off on average (our mark is 25%), and 7 are too large in size; the changes between them are 79% off (mark 50%), and 37 of 49 go the right way. This missed our marks. The measurements disagree too: monoclinic ZrO2 has 3.45 J/m² by its heat of solution (Radha et al., 2009), and 1.93 by that of adsorbing water (Drazin and Castro, 2015).", "r²SCAN+rVV10's shifts of the outer atoms, against 18 from diffraction on TiO2, Al2O3, MgO and ZnO: 64% off on average (our mark is 40%), and 12 are too large in size; 16 of 18 have the right sign. This missed our marks.", "The crystals' ionisation energies in HSE06, one-shot or self-consistent, against 9 from photoemission on oxides and GaN: 7% off on average (our mark is 10%), and 3 are too large in size; the changes between them are 71% off (mark 50%), and 24 of 27 go the right way. This missed our marks.", "A search with twice the effort, from another seed, found a lower form, by over 0.02 J/m², in 0 of 40 bare films that keep their phase. The largest gain was 0.00 J/m², or 0% of their mean surface energy.", "The records give the forms so found, but a film with no such start may have missed as much.", "In PBEsol, Quantum ESPRESSO's energies for each area differ from VASP's by 1.1% on average, in 82 of our bare films.", "On average over the 306 of our bare Hf0.5Zr0.5O2 films that had both, one-shot HSE06 differs from self-consistent HSE06 by 0.2% in the energy for each area, +0.05 eV (+0.6%) in the ionisation energy and +0.13 eV (+2.4%) in the gap."], "doubts": ["Some of these results are doubtful; see the notes after them."], "thickness_at_the_crystal's_density_nm": 1.51, "r²SCAN+rVV10_phase": "Of the 40 bonds that its middle has as cut, it has broken 0, and it has made 0 new. As vectors they lie 0.06 Å from the crystal's. The coordination there is 6.9. So it keeps its phase. It is only metastable, as another film that was found lies 1.31 eV a cell (109 meV per cation) lower in r²SCAN+rVV10, at the same lattice. Of the 40 bonds that that one's middle has as cut, it has broken 6, and it has made 6 new. As vectors they lie 0.82 Å from the crystal's. The coordination there is 6.5. So it has left its phase, as it was cut. Of the compound's crystals that we calculated, each turned and strained to fit, the nearest to its middle is monoclinic (P2₁/c), with the atoms a root-mean-square 0.19 Å off, and the next is non-polar orthorhombic (Pbcn), at 0.32 Å. That is no close fit.", "energies": {"about": "The film's energy over that of its crystal, for the area of its two faces, so it's their mean.", "surface_energy_J_per_m2": {"r²SCAN+rVV10": 2.201, "r²SCAN": 1.961, "PBEsol": 1.805, "LDA": 2.024, "one-shot HSE06": 1.833, "HSE06": 1.829, "spread_as_percent_of_the_main_value": 18}, "the_compound's_usual_phase": "monoclinic (P2₁/c)", "the_film's_energy_over_that_phase's_crystal_meV_per_cation": {"r²SCAN+rVV10": 647.0, "r²SCAN": 596.6, "PBEsol": 553.9, "LDA": 602.7, "one-shot HSE06": 572.6, "HSE06": 571.8}, "its_own_crystal's_part_of_that_meV_per_cation": {"r²SCAN+rVV10": 38.7, "r²SCAN": 54.6, "PBEsol": 55.2, "LDA": 43.3, "one-shot HSE06": 66.1, "HSE06": 66.5}}, "r²SCAN+rVV10_stress": {"about": "The film's stress beyond its crystal's, as the mean of its two faces. It's positive where a face would shrink, and x is along the cell's first axis.", "surface_stress_N_per_m": {"xx": -2.21, "yy": 1.13, "xy": -0.08}}, "r²SCAN+rVV10_polarisation": {"cations'_mean_shift_against_the_anions_along_x_y_and_the_normal_A": {"in_the_crystal": [-0.288, 0.015, 0.0], "in_the_film's_middle": [-0.299, 0.012, 0.0]}, "about_that_shift": "The film's is the crystal's, plus the mean change in each middle cation's offset from the centre of the 8 anions that are its nearest in the unstrained crystal.", "that_shift_in_the_middle_along_the_crystal's_as_percent_of_it": 104}, "levels_eV": {"the_top's_vacuum_over_the_bottom's": {"r²SCAN+rVV10": 0.0, "r²SCAN": 0.0, "PBEsol": 0.0, "LDA": 0.0, "HSE06": 0.0}, "about_the_edges": "Against the vacuum beside each face. The film's own edges are its last filled and first empty levels, wherever in the film they lie. The crystal's edges are those of the bulk, placed by the mean potential at the middle layers' cations, so they leave out surface states and confinement.", "the_film's_own_edges": {"r²SCAN+rVV10": {"top": {"ionisation_energy": 7.4, "electron_affinity": 3.21}, "bottom": {"ionisation_energy": 7.39, "electron_affinity": 3.2}, "gap": 4.19}, "one-shot HSE06": {"top": {"ionisation_energy": 8.14, "electron_affinity": 2.78}, "bottom": {"ionisation_energy": 8.14, "electron_affinity": 2.78}, "gap": 5.36}, "HSE06": {"top": {"ionisation_energy": 8.11, "electron_affinity": 2.86}, "bottom": {"ionisation_energy": 8.11, "electron_affinity": 2.86}, "gap": 5.25}}, "the_crystal's_edges": {"r²SCAN+rVV10": {"top": {"ionisation_energy": 7.72, "electron_affinity": 3.15}, "bottom": {"ionisation_energy": 7.72, "electron_affinity": 3.15}, "gap": 4.57}, "one-shot HSE06": {"top": {"ionisation_energy": 8.48, "electron_affinity": 2.68}, "bottom": {"ionisation_energy": 8.47, "electron_affinity": 2.68}, "gap": 5.8}, "HSE06": {"top": {"ionisation_energy": 8.48, "electron_affinity": 2.76}, "bottom": {"ionisation_energy": 8.47, "electron_affinity": 2.76}, "gap": 5.71}}}, "r²SCAN+rVV10_structure": {"about": "Coordinations are Hoppe's effective ones, with their weighted bond lengths. An anion's charge is Bader's, with its hydrogens'. A face's anions are those down to 1.2 Å under its outer layer of cations.", "space_group_within_0.05_A": "Pc", "its_cut_leaves_two_like_faces": true, "the_crystal": {"coordination": 6.8, "bond_A": 2.139, "bader_charge_e": 2.67, "anions": ["4 O on 3 cations at 2.11 Å, -1.33 e", "4 O on 4 cations at 2.18 Å, -1.34 e"]}, "layers_of_cations_from_the_top": {"coordination": [5.4, 6.8, 6.9, 6.9, 6.8, 5.4], "bond_A": [2.08, 2.137, 2.144, 2.144, 2.137, 2.08], "bader_charge_e": [2.58, 2.66, 2.67, 2.67, 2.66, 2.58]}, "spacings_between_them_A": [2.264, 2.703, 2.327, 2.703, 2.264], "their_changes_from_the_crystal's_percent": [-3.4, 0.3, -0.7, 0.3, -3.4], "each_face's_anions_and_any_foreign_ones_inside": {"top": ["2 O on 2 cations at 1.98 Å, -1.23 e", "2 O on 4 cations at 2.22 Å, -1.37 e"], "bottom": ["2 O on 2 cations at 1.98 Å, -1.23 e", "2 O on 4 cations at 2.22 Å, -1.37 e"]}, "cell_A": [[5.061, 0.0, 0.0], [-0.019, 5.248, 0.0], [0.0, 0.0, 28.2]], "fractional_positions": {"O": "0.3901 0.8386 0.7526; 0.8912 0.6459 0.7522; 0.4751 0.2705 0.6881; 0.9787 0.2292 0.6881; 0.9901 0.7525 0.6667; 0.4875 0.7479 0.6667; 0.6046 0.1239 0.6034; 0.1080 0.3686 0.6027; 0.1140 0.8711 0.5754; 0.6110 0.6216 0.5746; 0.4872 0.2625 0.5077; 0.9907 0.2385 0.5077; 0.9907 0.7385 0.4923; 0.4872 0.7625 0.4923; 0.6110 0.1216 0.4254; 0.1140 0.3710 0.4246; 0.1080 0.8685 0.3973; 0.6046 0.6238 0.3966; 0.4875 0.2478 0.3333; 0.9901 0.2524 0.3333; 0.9786 0.7291 0.3119; 0.4751 0.7703 0.3119; 0.8911 0.1457 0.2479; 0.3900 0.3385 0.2474", "Zr": "0.7195 0.9308 0.7190; 0.7330 0.4560 0.6369; 0.7400 0.9650 0.5414; 0.7400 0.4650 0.4586; 0.7329 0.9559 0.3631; 0.7194 0.4306 0.2810", "Hf": "0.2178 0.5611 0.7157; 0.2344 0.0429 0.6373; 0.2400 0.5364 0.5411; 0.2400 0.0364 0.4589; 0.2343 0.5428 0.3627; 0.2177 0.0610 0.2843"}}, "notes_on_the_results": {"doubts": ["Any faces with which it leaves its phase are passed over, so its faces needn't be those that it has at other thicknesses.", "No barrier towards the lower film was calculated, so this one may only rest on a shoulder on the way there."]}, "run_times": ["a crystal's r²SCAN+rVV10 relaxation in VASP, with steps from PET-MAD, 5 runs (12 to 24 atoms): 246 to 776 s each on 16 vCPUs (AMD EPYC, Intel Xeon).", "a search of the faces with the learned potential PET-MAD, 2 runs (36 atoms): 166 to 214 s each on 16 vCPUs (AMD EPYC, Intel Xeon).", "a film's r²SCAN+rVV10 relaxation in VASP, with steps from PET-MAD, 5 runs (36 atoms): 579 to 1,579 s each on 16 vCPUs (AMD EPYC, Intel Xeon).", "relaxations with the learned potential PET-MAD, 7 runs (36 atoms): 29 to 117 s each on 8 vCPUs (AMD EPYC, Intel Xeon).", "a film's single points in VASP, in r²SCAN+rVV10, r²SCAN, PBEsol and the LDA, with Bader's charges by critic2 (36 atoms): 504 s on 16 vCPUs (Intel Xeon).", "a film's one-shot HSE06 single point in VASP, after one in r²SCAN+rVV10 (36 atoms): 392 s on 16 vCPUs (AMD EPYC).", "a film's HSE06 single point in VASP, after one in r²SCAN+rVV10 (36 atoms): 1,589 s on 32 vCPUs (AMD EPYC).", "a crystal's single points in VASP, in r²SCAN+rVV10, r²SCAN, PBEsol and the LDA, with Bader's charges by critic2 (12 atoms): 218 s on 8 vCPUs (AMD EPYC).", "a crystal's one-shot HSE06 single point in VASP, after one in r²SCAN+rVV10, 3 runs (12 atoms): 122 to 210 s each on 8 vCPUs (AMD EPYC).", "a crystal's HSE06 single point in VASP, after one in r²SCAN+rVV10 (12 atoms): 890 s on 16 vCPUs (AMD EPYC).", "a crystal's single points in VASP, in r²SCAN+rVV10, r²SCAN, PBEsol and the LDA, with Bader's charges by critic2, 2 runs (12 atoms): 169 to 322 s each on 16 vCPUs (AMD EPYC).", "a crystal's HSE06 single point in VASP, after one in r²SCAN+rVV10, 2 runs (12 atoms): 929 to 1,161 s each on 32 vCPUs (AMD EPYC)."]}